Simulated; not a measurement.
{"formula": "Ba2PdTaO6", "space_group": "Fm-3m", "property": "magnetic ground state among collinear orders", "method": {"name": "r²SCAN", "program": "dft", "known_error": "On oxides and halides that come out as metals without a U in our tests, it told rightly whether a magnet has a net moment or is an antiferromagnet in 25 of 44, and gave moments to 32 of 38 that have no magnetic order. Its competing phases and elements may have used any of our builds. Put on one zero, their energies agreed within 0.13 meV per atom in nine of ten, but about one magnetic run in fifty ended in another state."}, "notes": ["The moments are spins alone, and a site's is that within a sphere whose radius is about 0.4 of its atom's shortest bond.", "The values with spin–orbit coupling rest on a further run, with no atom moved and the spins started along c. All the others leave it out.", "Without a U, r²SCAN can turn an insulating oxide or halide with moments into a metal.", "r²SCAN can give a metal moments that are too large, or that the real one lacks, and can choose the wrong order."], "caution": "Some of these results are doubtful; see the notes after them.", "values": {"magnetic_order": "antiferromagnetic", "kind_of_order_is_decided_in_this_method": false, "net_moment_μB_per_formula_unit": 0.0, "site_moments_μB": {"Pd": [0.69, -0.69], "O": [0.04, -0.04]}, "with_spin_orbit": {"sizes_of_spin_moments_μB": {"Pd": 0.68}}, "without_it_on_the_same_k_points": {"sizes_of_spin_moments_μB": {"Pd": 0.68}}, "list_of_orders": [{"order": "parallel spins", "energy_meV_per_magnetic_atom": 0}, {"order": "the ground state's order (spins opposed in 2/3 of the Pd–Pd pairs at 5.79 Å)", "energy_meV_per_magnetic_atom": 0.9}, {"order": "spins opposed in half of the Pd–Pd pairs at 5.79 Å (0.3 μB on Pd)", "energy_meV_per_magnetic_atom": 43}, {"order": "no moments", "energy_meV_per_magnetic_atom": 141}]}, "structure": {"cell": {"a": 8.193}, "sites": [["Ba", "8c", 0.25, 0.25, 0.25], ["Pd", "4a", 0, 0, 0], ["Ta", "4b", 0.5, 0.5, 0.5], ["O", "24e", 0.258, 0, 0]], "relaxed_in": "r²SCAN", "starting_structure": "a calculated one from the Alexandria database"}, "ground_state": {"method": "r²SCAN", "program": "dft", "energy_above_hull_meV_per_atom": 46}, "notes_on_the_results": {"notes": ["By their coarse meshes of k-points, the list's energies can be several meV off.", "The magnetic order is undecided, since the lowest states are too close to rank with confidence. One of them has a net moment of 1.0 μB per formula unit, and the values are for another. Spins are opposed in 2/3 of the Pd–Pd pairs at 5.79 Å and in none at 8.19 Å. The spins form alternating (100) layers, 4.1 Å apart.", "This is the lowest state found from six collinear starts. The list's distances and energies, per Pd, are from rougher runs with fewer k-points, on the structure relaxed from parallel spins. With the full k-points, and relaxed only where that promised a gain, this state lies 2.6 meV per Pd below parallel spins. Relaxing this order promised next to no gain, so its structure is the one to which the parallel start relaxed.", "The Pd ions lie on a symmetry axis and, by a rough count from the net moment, may have their d level partly filled, and no run started from a Jahn–Teller distortion that alternates from ion to ion. So r²SCAN could have missed a gap that needs such a distortion, or an order of the orbitals or charges."]}}